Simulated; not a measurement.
{"formula": "Cs3KTe2O8", "space_group": "P-3m1", "property": "Bader charges", "method": {"name": "r²SCAN, with Bader's analysis of the density", "program": "our DFT code", "known_error": "In our tests on over 100 crystals, our DFT code's and VASP's mean charges of an element differed by 0.01 e in the median, and by about 0.3 e at most, in perchlorates, where our DFT code's match a calculation with all the electrons."}, "notes": ["A Bader charge is not an oxidation state: in a salt it's usually smaller, and in an alloy it also counts how the atoms share the space.", "Our own script averages the atoms' charges, and gives any maximum of the density on a bond between two like atoms of a non-metal or metalloid to those atoms.", "The values leave out spin–orbit coupling.", "The remaining notes are on the crystal's structure and ground state.", "The gap in r²SCAN is typically 20 to 30% too narrow, by our tests."], "structure": {"cell": {"a": 6.557, "c": 8.414}, "sites": [["Cs", "1a", 0, 0, 0], ["Cs", "2d", "1/3", "2/3", 0.337], ["K", "1b", 0, 0, 0.5], ["Te", "2d", "1/3", "2/3", 0.7835], ["O", "2d", "1/3", "2/3", 0.9989], ["O", "6i", 0.1838, 0.8162, 0.7034]], "relaxed_in": "r²SCAN", "starting_structure": "a calculated one from the Alexandria database"}, "values": {"mean_charges_e": {"Cs": 0.89, "K": 0.89, "Te": 3.11, "O": -1.22}, "mean_basin_volumes_Å3": {"Cs": 36.2, "K": 19.3, "Te": 13.1, "O": 19.9}}, "ground_state": {"method": "r²SCAN", "program": "our DFT code", "energy_above_hull_meV_per_atom": 0, "magnetic_order": "none"}, "run_times": {"this_property": ["Our DFT code, r²SCAN single point with Bader charges (14 atoms, 144 k-points): 31 s on 4 vCPUs (Intel Xeon)."]}}